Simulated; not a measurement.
{"series": "Wet etching by H₃PO₄, with 6 further water molecules: M(OH)₃–OM(OH)₃", "what_changes": "the element M", "about": "These values are gathered from the members' own records, and the series may have further members that aren't given here. A pair of members is compared in the methods that have both. The methods disagree on it if two put it in opposite orders, each by more than any stated margin, and it's otherwise too close to tell if one is within that margin. Signs are counted likewise. A percentage is null where the mean size is within the margin. Agreement between methods doesn't show that they're right.", "quantities": [{"quantity": "the free-energy barrier at 25 °C, in kJ/mol, as the largest rise from the separate reactants, their complex or an intermediate", "methods_and_checks": ["Each cluster is a free molecule, whose name gives the bond that breaks after a dash, or as atoms 1 and 2 of its SMILES, and one step's rate isn't a film's etch rate. The functionals' values are def2-TZVPD single points by PySCF 2.15.1, in SMD water unless another continuum is named, on B3LYP-D4's structures, which a learned potential proposed, and with B3LYP-D4's vibrations. Any CCSD(T) is Psi4 1.11's DLPNO, with MP2's correction to the basis limit and ωB97M-V's solvation. The separate reactants are the cluster alone, and the etchant with its waters, each at 1 mol/L but for water, which is pure. Every method's barrier is along the path whose top is the lowest found by ωB97M-V, though it may start from a minimum beside that path, and every method's highest free energy is on that same path, which needn't be the lowest by the other methods. These calculations missed their check against measurements. ωB97M-V's barriers are 13 kJ/mol (17%) off on average for molecules in water, and order 49 of 53 clearly different pairs rightly, but its differences are about as far off as the measured ones are large. Against films' etch rates it's 27 kJ/mol (30%) off for Si, Ge and their compounds, and 44 (54%) too low for metals' oxides. It orders only 24 of 35 clear pairs of films rightly, and wrongly makes nitride faster than silica in dilute HF, and Ge slower than Si in H₂O₂.", {"for": ["Sn(OH)₃–OSn(OH)₃", "Ti(OH)₃–OTi(OH)₃", "Zr(OH)₃–OZr(OH)₃", "Hf(OH)₃–OHf(OH)₃"], "about": "A metal starts with at most four neighbours here, fewer than it has in many solids, and so may react far more easily than its film. Its levels include its uptake of water, which is taken to be fast, so they aren't like for like with a nonmetal's. It can take up only the case's own few waters, which it shares with any second metal, so it may still have too few."}], "members": [{"member": "Si(OH)₃–OSi(OH)₃", "note": "Associative.", "ωB97M-V": 68.6, "PBE0-D3(BJ)": 66.0, "r²SCAN-D4": 62.8, "LC-ωPBE-D3(BJ)": 64.7, "ωB97M-V in C-PCM": 72.7}, {"member": "Ge(OH)₃–OGe(OH)₃", "note": "Associative. Its record lists a doubt.", "ωB97M-V": 40.5, "PBE0-D3(BJ)": 37.3, "r²SCAN-D4": 32.9, "LC-ωPBE-D3(BJ)": 41.3, "ωB97M-V in C-PCM": 56.8}, {"member": "Sn(OH)₃–OSn(OH)₃", "note": "Binding first.", "ωB97M-V": 64.7, "PBE0-D3(BJ)": 66.0, "r²SCAN-D4": 61.9, "LC-ωPBE-D3(BJ)": 70.2, "ωB97M-V in C-PCM": 60.8}, {"member": "Ti(OH)₃–OTi(OH)₃", "note": "Binding first. Its record lists a doubt.", "ωB97M-V": 48.8, "PBE0-D3(BJ)": 46.2, "r²SCAN-D4": 44.3, "LC-ωPBE-D3(BJ)": 43.1}, {"member": "Zr(OH)₃–OZr(OH)₃", "note": "Binding first.", "ωB97M-V": 61.7, "PBE0-D3(BJ)": 56.4, "r²SCAN-D4": 57.9, "LC-ωPBE-D3(BJ)": 56.2, "ωB97M-V in C-PCM": 83.0}, {"member": "Hf(OH)₃–OHf(OH)₃", "note": "Binding first. Its record lists a doubt.", "ωB97M-V": 52.1, "PBE0-D3(BJ)": 47.9, "r²SCAN-D4": 47.2, "LC-ωPBE-D3(BJ)": 52.9, "ωB97M-V in C-PCM": 57.2}]}, {"quantity": "the path's highest free energy above the separate reactants at 25 °C, in kJ/mol", "methods_and_checks": ["Each cluster is a free molecule, whose name gives the bond that breaks after a dash, or as atoms 1 and 2 of its SMILES, and one step's rate isn't a film's etch rate. The functionals' values are def2-TZVPD single points by PySCF 2.15.1, in SMD water unless another continuum is named, on B3LYP-D4's structures, which a learned potential proposed, and with B3LYP-D4's vibrations. Any CCSD(T) is Psi4 1.11's DLPNO, with MP2's correction to the basis limit and ωB97M-V's solvation. The separate reactants are the cluster alone, and the etchant with its waters, each at 1 mol/L but for water, which is pure. Every method's barrier is along the path whose top is the lowest found by ωB97M-V, though it may start from a minimum beside that path, and every method's highest free energy is on that same path, which needn't be the lowest by the other methods. These calculations missed their check against measurements. ωB97M-V's barriers are 13 kJ/mol (17%) off on average for molecules in water, and order 49 of 53 clearly different pairs rightly, but its differences are about as far off as the measured ones are large. Against films' etch rates it's 27 kJ/mol (30%) off for Si, Ge and their compounds, and 44 (54%) too low for metals' oxides. It orders only 24 of 35 clear pairs of films rightly, and wrongly makes nitride faster than silica in dilute HF, and Ge slower than Si in H₂O₂.", {"for": ["Sn(OH)₃–OSn(OH)₃", "Ti(OH)₃–OTi(OH)₃", "Zr(OH)₃–OZr(OH)₃", "Hf(OH)₃–OHf(OH)₃"], "about": "A metal starts with at most four neighbours here, fewer than it has in many solids, and so may react far more easily than its film. Its levels include its uptake of water, which is taken to be fast, so they aren't like for like with a nonmetal's. It can take up only the case's own few waters, which it shares with any second metal, so it may still have too few."}], "members": [{"member": "Si(OH)₃–OSi(OH)₃", "ωB97M-V": 68.6, "PBE0-D3(BJ)": 59.9, "r²SCAN-D4": 53.2, "LC-ωPBE-D3(BJ)": 64.7, "ωB97M-V in C-PCM": 72.7}, {"member": "Ge(OH)₃–OGe(OH)₃", "ωB97M-V": 40.5, "PBE0-D3(BJ)": 37.3, "r²SCAN-D4": 32.9, "LC-ωPBE-D3(BJ)": 41.3, "ωB97M-V in C-PCM": 56.8}, {"member": "Sn(OH)₃–OSn(OH)₃", "ωB97M-V": -69.1, "PBE0-D3(BJ)": -42.4, "r²SCAN-D4": -79.5, "LC-ωPBE-D3(BJ)": -59.8, "ωB97M-V in C-PCM": -72.9}, {"member": "Ti(OH)₃–OTi(OH)₃", "ωB97M-V": -7.0, "PBE0-D3(BJ)": 10.1, "r²SCAN-D4": -8.5, "LC-ωPBE-D3(BJ)": 0.3}, {"member": "Zr(OH)₃–OZr(OH)₃", "ωB97M-V": -82.5, "PBE0-D3(BJ)": -42.4, "r²SCAN-D4": -73.3, "LC-ωPBE-D3(BJ)": -80.2, "ωB97M-V in C-PCM": -88.9}, {"member": "Hf(OH)₃–OHf(OH)₃", "ωB97M-V": -116.8, "PBE0-D3(BJ)": -72.3, "r²SCAN-D4": -103.2, "LC-ωPBE-D3(BJ)": -109.4, "ωB97M-V in C-PCM": -144.9}]}, {"quantity": "the free energy of the whole reaction with the neutral reagent, between separate molecules with no explicit water at 25 °C, in kJ/mol", "methods_and_checks": ["Each cluster is a free molecule, whose name gives the bond that breaks after a dash, or as atoms 1 and 2 of its SMILES, and one step's rate isn't a film's etch rate. The functionals' values are def2-TZVPD single points by PySCF 2.15.1, in SMD water unless another continuum is named, on B3LYP-D4's structures, which a learned potential proposed, and with B3LYP-D4's vibrations. Any CCSD(T) is Psi4 1.11's DLPNO, with MP2's correction to the basis limit and ωB97M-V's solvation. The separate reactants are the cluster alone, and the etchant with its waters, each at 1 mol/L but for water, which is pure.", "Against eight measured equilibria, ωB97M-V's net reactions are 28 kJ/mol (109%) too favourable for the four in which HF replaces a borate's OH, and 6 (47%) off on average for the rest."], "members": [{"member": "Si(OH)₃–OSi(OH)₃", "ωB97M-V": 7.5, "PBE0-D3(BJ)": 7.2, "r²SCAN-D4": 7.6, "LC-ωPBE-D3(BJ)": 7.4, "CCSD(T)": 7.5, "ωB97M-V in C-PCM": 6.6}, {"member": "Ge(OH)₃–OGe(OH)₃", "ωB97M-V": -1.2, "PBE0-D3(BJ)": -1.5, "r²SCAN-D4": -0.5, "LC-ωPBE-D3(BJ)": -1.7, "CCSD(T)": -0.3, "ωB97M-V in C-PCM": 4.0}, {"member": "Sn(OH)₃–OSn(OH)₃", "ωB97M-V": -15.8, "PBE0-D3(BJ)": -16.9, "r²SCAN-D4": -14.6, "LC-ωPBE-D3(BJ)": -17.3, "CCSD(T)": -12.1, "ωB97M-V in C-PCM": -7.7}, {"member": "Ti(OH)₃–OTi(OH)₃", "ωB97M-V": -0.7, "PBE0-D3(BJ)": 0.1, "r²SCAN-D4": 2.4, "LC-ωPBE-D3(BJ)": -2.8, "CCSD(T)": 10.0, "ωB97M-V in C-PCM": 4.9}, {"member": "Zr(OH)₃–OZr(OH)₃", "ωB97M-V": -19.7, "PBE0-D3(BJ)": -18.8, "r²SCAN-D4": -15.9, "LC-ωPBE-D3(BJ)": -23.1, "CCSD(T)": -13.1, "ωB97M-V in C-PCM": -10.2}, {"member": "Hf(OH)₃–OHf(OH)₃", "ωB97M-V": -20.6, "PBE0-D3(BJ)": -20.7, "r²SCAN-D4": -17.9, "LC-ωPBE-D3(BJ)": -24.4, "CCSD(T)": -14.8, "ωB97M-V in C-PCM": -9.7}], "agreement": {"margin": 4.0, "all methods": {"on_each_member's_sign": {"agree": 4, "disagree": 0, "too_close_to_tell": 2}, "on_each_pair's_order": {"agree": 9, "disagree": 0, "too_close_to_tell": 6}}, "PBE0-D3(BJ) against ωB97M-V": {"on_each_member's_sign": {"agree": 4, "disagree": 0, "too_close_to_tell": 2}, "on_each_pair's_order": {"disagree": 0, "too_close_to_tell": 4}, "mean_difference": -0.0167, "mean_absolute_difference_as_percent_of_the_mean_size": 5.3, "mean_absolute_difference_in_changes_between_members_as_percent_of_their_mean_size": 6.4}, "r²SCAN-D4 against ωB97M-V": {"on_each_member's_sign": {"agree": 4, "disagree": 0, "too_close_to_tell": 2}, "on_each_pair's_order": {"disagree": 0, "too_close_to_tell": 4}, "mean_difference": 1.93, "mean_absolute_difference_as_percent_of_the_mean_size": 17.7, "mean_absolute_difference_in_changes_between_members_as_percent_of_their_mean_size": 12.8}, "LC-ωPBE-D3(BJ) against ωB97M-V": {"on_each_member's_sign": {"agree": 4, "disagree": 0, "too_close_to_tell": 2}, "on_each_pair's_order": {"agree": 12, "disagree": 0, "too_close_to_tell": 3}, "mean_difference": -1.9, "mean_absolute_difference_as_percent_of_the_mean_size": 17.4, "mean_absolute_difference_in_changes_between_members_as_percent_of_their_mean_size": 13.1}, "CCSD(T) against ωB97M-V": {"on_each_member's_sign": {"agree": 4, "disagree": 0, "too_close_to_tell": 2}, "on_each_pair's_order": {"agree": 10, "disagree": 0, "too_close_to_tell": 5}, "mean_difference": 4.62, "mean_absolute_difference_as_percent_of_the_mean_size": 42.3, "mean_absolute_difference_in_changes_between_members_as_percent_of_their_mean_size": 34.3}, "ωB97M-V in C-PCM against ωB97M-V": {"on_each_member's_sign": {"agree": 4, "disagree": 0, "too_close_to_tell": 2}, "on_each_pair's_order": {"agree": 9, "disagree": 0, "too_close_to_tell": 6}, "mean_difference": 6.4, "mean_absolute_difference_as_percent_of_the_mean_size": 61.4, "mean_absolute_difference_in_changes_between_members_as_percent_of_their_mean_size": 35.1}}}]}